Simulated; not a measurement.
{"formula": "Ca2SnO4", "space_group": "Pbam", "property": "spin–orbit splittings at the band edges", "method": {"name": "r²SCAN with spin–orbit coupling", "program": "dft", "known_error": "In our tests on 11 semiconductors with no atom heavier than tellurium, r²SCAN's split-off energies were typically 5% under the measured ones (in Carrier and Wei, arXiv:cond-mat/0403409), while its gaps are usually too narrow, and its spin splittings have had only one test against measurement (Sakano et al., arXiv:1205.3005)."}, "notes": ["The bands, and so the gap, were made self-consistent with spin–orbit coupling, with no atom moved.", "The crystal has an inversion, which with time reversal keeps every level twofold, so no band's spins are split.", "Coordinates of k are in the reciprocal axes of the conventional cell.", "The remaining notes are on the crystal's structure and ground state.", "The gap in r²SCAN is typically 20 to 30% too narrow, by our tests."], "values": {"r²SCAN_gap_without_the_coupling_eV": 3.52, "r²SCAN_gap_with_the_coupling_eV": 3.53, "valence_top_at": "zone-boundary point k = (0, 0, 0.5)", "conduction_bottom_at": "Γ", "valence_spin_splitting_meV": 0, "valence_spin_splitting_coefficient_α_eV_Å": 0, "conduction_spin_splitting_meV": 0, "conduction_spin_splitting_coefficient_α_eV_Å": 0}, "measured": ["Measured: band gap 5.05 eV."], "structure": {"cell": {"a": 5.745, "b": 9.714, "c": 3.266}, "sites": [["Ca", "4g", 0.0703, 0.3183, 0], ["Sn", "2b", 0, 0, 0.5], ["O", "4g", 0.2274, 0.0484, 0], ["O", "4h", 0.1356, 0.8072, 0.5]], "relaxed_in": "r²SCAN", "starting_structure": "a measured one from the Crystallography Open Database"}, "ground_state": {"method": "r²SCAN", "program": "dft", "energy_above_hull_meV_per_atom": 0, "magnetic_order": "none"}, "notes_on_the_results": {"notes": ["Without the coupling, neither edge is a threefold level that lies clear of the other bands, so no split-off energy is given."]}, "run_times": {"this_property": ["r²SCAN+SOC single point with band energies (14 atoms, 60 k-points, with a search for the band edges): 2.9 min on 16 vCPUs (Intel Xeon)."]}}